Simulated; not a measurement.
{"fragment": "SiH3CH3", "formula": "SiCH6", "covered_by": "Si*, 21 in the cell, or 13.7 a nm²", "face": "NbSi₂(10-12)", "about": "Part of a network of reactions for the thermal atomic layer deposition of NbSi2 on itself. The slab was cut from the crystal at rev-vdW-DF2's lattice (a = 4.810, c = 6.607 Å), and is 7.6 Å thick, with its lowest 52% of atoms held and Si outermost. In rev-vdW-DF2 it had the lowest surface energy, by only 1 to 3%, of 24 endings of 6 low-index faces that aren't polar, each in its smallest cell, at chemical potentials midway between those of the film's equilibria with its two neighbouring solids. In rev-vdW-DF2's tests of this slab with Cl, CO and an adatom, a finer k-mesh than the energies' moved an energy of adsorption by up to 0.006 eV (0.5%), a wider cell (where the site was the same) by 0.01 eV (1.0%), and more held layers by 0.03 eV (2.5%), where the percentages are of those energies' mean size.", "method": "Plane-wave PAW DFT in our DFT code. rev-vdW-DF2 made the structures and vibrations, from starts that learned potentials proposed, and r²SCAN+rVV10, optB88-vdW and RPBE are single points on those structures. optB88-vdW is close kin to rev-vdW-DF2, so their agreement shows little. RPBE has no dispersion, so it binds large fragments too weakly, to the slab and to each other. A star marks what is adsorbed. Energies are electronic, with no zero-point energy unless they say so. PET-MAD ran with D3 dispersion. The slab is Nb27Si60, with its lowest 45 atoms held, in a cell of 1.53 nm² by 27.5 Å, with a dipole correction. Its k-mesh is 2×2 shifted for structures and 3×3 shifted for energies, which are extrapolated from a Gaussian smearing of 0.2 eV. Each energy had a search for lower electronic states. rev-vdW-DF2's also tested for a magnet, and the other methods have spin only where it found one. In a bond or a structure the slab's atoms are marked (s) and the layer's (l), and z is from the slab's highest atom under the layer alone. Atoms count as bonded within 1.22 times the sum of their covalent radii plus 0.1 Å, and hollows of different stacking aren't told apart. Wavenumbers are with the slab held still, so by the reduced mass the stretch of a bond to one of its atoms is too low, by up to about half where that atom is much the lighter. The layer is held still too, so the stretch of a heavy atom's bond to one of its light atoms can be several times too low. The layer serves as the surface. Its atoms stay near their places in the lowest arrangement found in which all touch the slab, and none of the slab's moves by over about 1.8 Å. Each energy is taken against that layer alone. Whatever the equation names is added to the whole layer. Whether such a layer would form, or last at a process's temperature, isn't tested here.", "the_layer_alone_in_rev-vdW-DF2": {"copies_by_their_bonds": {"Si to 1 Nb and 1 Si": 9, "Si to 1 Si": 4, "Si to 2 Nb and 2 Si": 2, "Si to 1 Nb and 3 Si": 2, "Si to 1 Nb and 2 Si": 2, "Si to 2 Nb and 1 Si": 1, "Si to 2 Si": 1}, "contacts_of_bonding_length_between_copies": {"Si–Si": 29}}, "known_errors": ["Against 9 binding energies of H, O and small molecules on Ru, Rh and Ir, derived from measurements, the mean absolute error was 0.33 eV (29% of the mean size) in rev-vdW-DF2, 0.49 (43%) in r²SCAN+rVV10, 0.33 (29%) in optB88-vdW and 0.29 (25%) in RPBE. In rev-vdW-DF2, all of them were too strong. RPBE's error is mostly that of NH₃ and two alkanes, which it binds too weakly or not at all. In rev-vdW-DF2, 7 differences between them of over 0.2 eV (0.61 on average) were 25% off, and 100% had the right sign. So rev-vdW-DF2 missed our pass mark (0.2 eV and 25%, with differences under 50% off and 85% right in sign). Trends between faces are barely tested. No measured case had a halogen, a precursor or a large ligand, or was on Mo or a compound.", "That check is of clean faces. Among spectators only two values were checked, water's binding among O on Ru and CO's barrier to burning among O on Rh (with 0.44 of a layer, against the measured 0.5), and the mean absolute error was 0.18 eV (20% of the mean size) in rev-vdW-DF2, 0.33 (37%) in r²SCAN+rVV10, 0.18 (21%) in optB88-vdW and 0.27 (30%) in RPBE. These are too few for a pass.", "A lower arrangement may exist. A fragment that is no step's reactant has seldom had such a start.", "Of 161 random states and tops on covered faces, a search twice as long from another seed found one lower by over 0.1 eV for 29 (18%), by 1.12 eV at most, and only a higher one for 25. It found one for 1 of the 2 that had none.", "In 14 random cases with no spin in the narrower cells, VASP's r²SCAN+rVV10 gave the saddles' heights over their two ends within 0.008 eV of this program's on average (1.0% of their mean size), and 0.04 eV at worst."], "search": "The learned potential PET-MAD relaxed 40 starts, and then 16 changes to the lowest. The starts brought the free molecule down onto the layer, so a lower form may lie behind a barrier. Another learned potential relaxed the lowest again, with more starts. DFT relaxed 5 of the proposed structures.", "reaction": "SiH3CH3(g) → SiH3CH3*", "its_energy_eV": {"covered": {"rev-vdW-DF2": -0.38, "r²SCAN+rVV10": -0.36, "optB88-vdW": -0.45, "RPBE": 0.23, "range": "0.68 eV, 192% of their mean size (0.09 eV without RPBE)", "signs": "differ, but only by RPBE's"}, "clean": {"rev-vdW-DF2": -0.85, "r²SCAN+rVV10": -0.91, "optB88-vdW": -0.7, "RPBE": -0.1}}, "rise_from_the_clean_face_eV": {"rev-vdW-DF2": 0.48, "r²SCAN+rVV10": 0.55, "optB88-vdW": 0.25, "RPBE": 0.33, "range": "0.30 eV, 75% of their mean size (0.30 eV without RPBE)", "signs": "agree"}, "in_rev-vdW-DF2": {"bonded": "no bond to the slab", "bonded_on_the_clean_face": "Si to 2 Nb and 1 Si; H to 1 Nb (×2)", "bonds_to_the_slab_Å": "none, and the nearest contact is 3.05 Å", "own_bonds_Å": {"C1–H2": 1.1, "C1–H3": 1.1, "C1–H4": 1.1, "C1–Si5": 1.88, "Si5–H6": 1.49, "Si5–H7": 1.5, "Si5–H8": 1.5}, "bader_charge_e": -0.04, "bader_charges_e": {"C1": -0.72, "H2": 0.01, "H3": 0.01, "H4": 0.02, "Si5": 2.65, "H6": -0.66, "H7": -0.67, "H8": -0.68}, "work_function_eV": {"the_layer_alone": 4.68, "with_it": 4.58}, "wavenumbers_cm-1": "34 43 59 62 72 107 198 501 514 682 849 851 898 915 921 1239 1401 1406 2123 2131 2151 2942 3014 3023", "structure_Å": "C1 0.00 0.00 4.59; H2 1.05 -0.33 4.58; H3 -0.11 0.80 3.84; H4 -0.22 0.43 5.58; Si5 -1.15 -1.43 4.22; H6 -1.03 -2.51 5.25; H7 -2.58 -0.98 4.18; H8 -0.83 -2.04 2.89"}, "notes": ["SiH3CH3* is bound differently on the clean face (Si to 2 Nb and 1 Si; H to 1 Nb (×2)), so the two faces' values are of unlike states."], "run_times": ["a search for a fragment's layers with the learned potential PET-MAD (120 atoms): 4,608 s on 16 vCPUs (AMD EPYC).", "anneals by molecular dynamics, and relaxations with a learned potential, and not DFT (108 atoms): 109 s on one shared H100.", "relaxations with a learned potential, and not DFT, 2 runs (108 to 116 atoms): 1 to 14 s each on one shared H100.", "rev-vdW-DF2 relaxation of a slab in our DFT code, 9 runs (108 to 116 atoms): 69 to 600 s each on 16 vCPUs (AMD EPYC, Intel Xeon).", "rev-vdW-DF2 single point on a slab in our DFT code, with a search for lower electronic states, 4 runs (108 to 116 atoms): 25 to 340 s each on 16 vCPUs (AMD EPYC, Intel Xeon).", "a search for a fragment's poses with the learned potential PET-MAD (116 atoms): 497 s on 16 vCPUs (Intel Xeon).", "r²SCAN+rVV10 single point on a slab in our DFT code, with a search for lower electronic states, 2 runs (108 to 116 atoms): 186 to 526 s each on 16 vCPUs (AMD EPYC, Intel Xeon).", "optB88-vdW single point on a slab in our DFT code, with a search for lower electronic states, 2 runs (108 to 116 atoms): 53 to 140 s each on 16 vCPUs (AMD EPYC, Intel Xeon).", "RPBE single point on a slab in our DFT code, with a search for lower electronic states, 2 runs (108 to 116 atoms): 109 to 129 s each on 16 vCPUs (Intel Xeon).", "rev-vdW-DF2 force constants of an adsorbate by finite differences in our DFT code, 2 runs (116 atoms): 368 to 702 s each on 16 vCPUs (AMD EPYC, Intel Xeon)."]}